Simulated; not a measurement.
{"series": "Permittivity and gap: perovskite BaMO₃ with 1 Zn for M and 2 Ta for M in 8 formula units, in the lowest arrangement found, stress-free", "what_changes": "M", "about": "These values are gathered from the members' own records, and the series may have further members that aren't given here. A pair of members is compared in the methods that have both. The methods disagree on it if two put it in opposite orders, each by more than any stated margin, and it's otherwise too close to tell if one is within that margin. Signs are counted likewise. A percentage is null where the mean size is within the margin. Agreement between methods doesn't show that they're right.", "quantities": [{"quantity": "1000 over the mean static permittivity", "methods_and_checks": [{"for": ["Ti"], "about": "DFT in VASP at 0 K, in small ordered cells, from structures that the learned potential PET-MAD proposed. Each functional has its own relaxations. A ferroelectric cell's permittivity is that of one frozen domain. So a dopant or strain that makes it more polar can lower it here, and yet raise it at room temperature, by bringing the Curie point nearer. No such permittivity has a check against measurements. Of the checks against measurements that bear on such cells, r²SCAN+rVV10 passed 2 and missed 3, as the members' records say. It missed the check of changes with doping and alloying. A doped cell is one arrangement in one shape of cell, either of which can decide the sign of a change."}, {"for": ["Zr"], "about": "DFT in VASP at 0 K, in small ordered cells, from structures that the learned potential PET-MAD proposed. Each functional has its own relaxations. A ferroelectric cell's permittivity is that of one frozen domain. So a dopant or strain that makes it more polar can lower it here, and yet raise it at room temperature, by bringing the Curie point nearer. No such permittivity has a check against measurements. Of the checks against measurements that bear on such cells, r²SCAN+rVV10 passed 2 and missed 1, as the members' records say. It missed the check of changes with doping and alloying. A doped cell is one arrangement in one shape of cell, either of which can decide the sign of a change."}], "members": [{"member": "Ti", "note": "As the cell repeats, its added Zn and Ta atoms form endless sheets of sites under 4 Å apart. By formal charges, its ions' shifts give a polarisation in µC/cm² of 15.3 in r²SCAN+rVV10, 15.2 in PBEsol and 11.5 in the LDA. Its own record lists a doubt.", "r²SCAN+rVV10": 16.0, "PBEsol": 14.6, "LDA": 13.6}, {"member": "Zr", "note": "As the cell repeats, its added Zn and Ta atoms form endless sheets of sites under 4 Å apart. Its own record lists a doubt.", "r²SCAN+rVV10": 18.7, "PBEsol": 15.7, "LDA": 18.4}], "agreement": {"margin": 0.4, "all methods": {"on_each_member's_sign": {"agree": 2, "disagree": 0}, "on_each_pair's_order": {"agree": 1, "disagree": 0}}, "PBEsol against r²SCAN+rVV10": {"on_each_member's_sign": {"agree": 2, "disagree": 0}, "on_each_pair's_order": {"agree": 1, "disagree": 0}, "mean_difference": -2.2, "mean_absolute_difference_as_percent_of_the_mean_size": 12.7, "mean_absolute_difference_in_changes_between_members_as_percent_of_their_mean_size": 59.3}, "LDA against r²SCAN+rVV10": {"on_each_member's_sign": {"agree": 2, "disagree": 0}, "on_each_pair's_order": {"agree": 1, "disagree": 0}, "mean_difference": -1.35, "mean_absolute_difference_as_percent_of_the_mean_size": 7.8, "mean_absolute_difference_in_changes_between_members_as_percent_of_their_mean_size": 77.8}}}, {"quantity": "the permittivity between fields of ±1 MV/cm along the most polarisable axis", "methods_and_checks": [{"for": ["Ti"], "about": "DFT in VASP at 0 K, in small ordered cells, from structures that the learned potential PET-MAD proposed. Each functional has its own relaxations. Of the checks against measurements that bear on such cells, r²SCAN+rVV10 passed none and missed 1, as the members' records say. A doped cell is one arrangement in one shape of cell, either of which can decide the sign of a change."}, {"for": ["Zr"], "about": "DFT in VASP at 0 K, in small ordered cells, from structures that the learned potential PET-MAD proposed. Each functional has its own relaxations. For such cells it has no check against measurements. A doped cell is one arrangement in one shape of cell, either of which can decide the sign of a change."}], "members": [{"member": "Ti", "note": "As the cell repeats, its added Zn and Ta atoms form endless sheets of sites under 4 Å apart. Its own record lists a doubt.", "r²SCAN+rVV10": 67.9, "PBEsol": 72.2, "LDA": 63.9}, {"member": "Zr", "note": "As the cell repeats, its added Zn and Ta atoms form endless sheets of sites under 4 Å apart. Its own record lists a doubt.", "r²SCAN+rVV10": 54.3, "PBEsol": 64.1, "LDA": 56.2}], "agreement": {"margin": 1.9, "all methods": {"on_each_member's_sign": {"agree": 2, "disagree": 0}, "on_each_pair's_order": {"agree": 1, "disagree": 0}}, "PBEsol against r²SCAN+rVV10": {"on_each_member's_sign": {"agree": 2, "disagree": 0}, "on_each_pair's_order": {"agree": 1, "disagree": 0}, "mean_difference": 7.05, "mean_absolute_difference_as_percent_of_the_mean_size": 11.5, "mean_absolute_difference_in_changes_between_members_as_percent_of_their_mean_size": 40.4}, "LDA against r²SCAN+rVV10": {"on_each_member's_sign": {"agree": 2, "disagree": 0}, "on_each_pair's_order": {"agree": 1, "disagree": 0}, "mean_difference": -1.05, "mean_absolute_difference_as_percent_of_the_mean_size": 4.8, "mean_absolute_difference_in_changes_between_members_as_percent_of_their_mean_size": 43.4}}}, {"quantity": "the gap, in eV", "methods_and_checks": ["DFT in VASP at 0 K, in small ordered cells, from structures that the learned potential PET-MAD proposed. Each functional has its own relaxations, but for the hybrids and any G₀W₀, which are on the r²SCAN+rVV10 structures. Of the checks against measurements that bear on such cells, HSE06 passed 1 and missed none, as the members' records say. A doped cell is one arrangement in one shape of cell, either of which can decide the sign of a change."], "members": [{"member": "Ti", "note": "As the cell repeats, its added Zn and Ta atoms form endless sheets of sites under 4 Å apart. Its own record lists a doubt.", "r²SCAN+rVV10": 2.25, "PBEsol": 1.84, "LDA": 1.57, "HSE06": 3.48, "dielectric-dependent hybrid": 3.57}, {"member": "Zr", "note": "As the cell repeats, its added Zn and Ta atoms form endless sheets of sites under 4 Å apart. Its own record lists a doubt.", "r²SCAN+rVV10": 2.83, "PBEsol": 2.34, "LDA": 2.23, "HSE06": 3.98, "dielectric-dependent hybrid": 4.27}], "agreement": {"margin": 0.02, "all methods": {"on_each_member's_sign": {"agree": 2, "disagree": 0}, "on_each_pair's_order": {"agree": 1, "disagree": 0}}, "PBEsol against r²SCAN+rVV10": {"on_each_member's_sign": {"agree": 2, "disagree": 0}, "on_each_pair's_order": {"agree": 1, "disagree": 0}, "mean_difference": -0.45, "mean_absolute_difference_as_percent_of_the_mean_size": 17.7, "mean_absolute_difference_in_changes_between_members_as_percent_of_their_mean_size": 13.8}, "LDA against r²SCAN+rVV10": {"on_each_member's_sign": {"agree": 2, "disagree": 0}, "on_each_pair's_order": {"agree": 1, "disagree": 0}, "mean_difference": -0.64, "mean_absolute_difference_as_percent_of_the_mean_size": 25.2, "mean_absolute_difference_in_changes_between_members_as_percent_of_their_mean_size": 13.8}, "HSE06 against r²SCAN+rVV10": {"on_each_member's_sign": {"agree": 2, "disagree": 0}, "on_each_pair's_order": {"agree": 1, "disagree": 0}, "mean_difference": 1.19, "mean_absolute_difference_as_percent_of_the_mean_size": 46.9, "mean_absolute_difference_in_changes_between_members_as_percent_of_their_mean_size": 13.8}, "dielectric-dependent hybrid against r²SCAN+rVV10": {"on_each_member's_sign": {"agree": 2, "disagree": 0}, "on_each_pair's_order": {"agree": 1, "disagree": 0}, "mean_difference": 1.38, "mean_absolute_difference_as_percent_of_the_mean_size": 54.3, "mean_absolute_difference_in_changes_between_members_as_percent_of_their_mean_size": 20.7}}}]}